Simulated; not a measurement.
{"formula": "RhZnGa2", "space_group": "Cmcm", "property": "orbital make-up of the electronic states", "method": {"name": "r²SCAN, with Löwdin's projections of the states", "program": "our DFT code", "known_error": "In our tests on 61 crystals, our DFT code and VASP agreed within 0.05 eV on a centre and 1 point on a share nine times in ten, but another choice of orbitals often changes a share by 10 to 60% of itself, and typically moves a centre by 0.1 eV, or by 0.3 for an early metal's d and 0.7 for a metal's p."}, "notes": ["Our DFT code projects the states on free atoms' orbitals, made orthogonal by Löwdin's method, and our own script averages over energy, so counts and shares are approximate.", "A shell's centre is the mean energy of the middle 80% of its filled states, over all its element's atoms, and its marks are the means around their 10% and 90% points. Its count includes its share of the bonds, so a formally empty shell has one too.", "In our tests against measurement (in arXiv:1505.05245 and arXiv:2007.11150), r²SCAN put the d states of Zn and Cd 1.6 to 3.2 eV too high.", "Energies are from the Fermi level, and states are counted down to −12 eV, or −17 for Zn 3d, Ga 4s and Ga 4p. A shell may have gaps between its marks, so its centre is a mean and needn't be a level. Weight in a distant band can pull a mark far out, and the centre too.", "Densities of states are of both spins, and are converged to about 5%, except beside narrow peaks and in dips. Those at the Fermi level are averaged over about 0.1 eV, so beside a steep edge they take in its tail.", "The rest of the states lies in shells that aren't named, such as most elements' outer s, or in no orbital, as between the atoms. Most metals' empty p shells aren't projected on, so their neighbours' counts and shares take in part of that weight."], "structure": {"cell": {"a": 3.109, "b": 9.494, "c": 8.122}, "sites": [["Rh", "4c", 0, 0.2408, 0.25], ["Zn", "4c", 0, 0.9634, 0.25], ["Ga", "8f", 0, 0.3661, 0.5354]], "relaxed_in": "r²SCAN", "starting_structure": "a calculated one from the Alexandria database"}, "values": {"filled_shells": {"Rh 4d": {"electrons_per_atom": 8.5, "centre_eV": -2.8, "lower_mark_eV": -5.0, "upper_mark_eV": -1.3}, "Zn 3d": {"electrons_per_atom": 10.0, "centre_eV": -7.38, "lower_mark_eV": -7.7, "upper_mark_eV": -6.9}, "Ga 4s": {"electrons_per_atom": 1.1, "centre_eV": -6.57, "lower_mark_eV": -10.0, "upper_mark_eV": -2.0}, "Ga 4p": {"electrons_per_atom": 2.3, "centre_eV": -3.97, "lower_mark_eV": -8.6, "upper_mark_eV": -0.6}}, "states_at_the_fermi_level_per_eV_per_atom": 0.42, "mean_states_per_eV_per_atom_in_ranges_from_the_fermi_level": {"−1.5 to 0 eV": 0.4, "−0.3 to 0 eV": 0.48, "0 to 0.3 eV": 0.36, "0 to 1.5 eV": 0.25}, "shares_at_the_fermi_level_percent": {"Ga 4p": 48, "Rh 4d": 33, "Ga 4s": 5, "Zn 3d": 1, "the rest": 13}, "states_at_the_fermi_level_per_eV_per_atom_of_its_element": {"Rh 4d": 0.56, "Zn 3d": 0.015, "Ga 4s": 0.042, "Ga 4p": 0.4}}, "ground_state": {"method": "r²SCAN", "program": "our DFT code", "energy_above_hull_meV_per_atom": 53, "magnetic_order": "none"}, "notes_on_the_results": {"notes": ["Within 1.5 eV of the Fermi level the density of states, per eV and atom and averaged over about 0.1 eV, is highest (0.61) at the lower end of that range. Within 1.5 eV of the Fermi level it is lowest (0.18) at +1.05 eV."]}, "run_times": {"this_property": ["Our DFT code, r²SCAN single point with density of states (8 atoms, 720 k-points, 3,872-point k-mesh for the density of states): 30 s on 16 vCPUs (AMD EPYC)."]}}